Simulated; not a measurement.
{"formula": "CsKZrS3", "space_group": "C2/c", "property": "point defect", "of": {"defect": "S vacancy", "site": ["S", "4e", 0, 0.792, 0.25]}, "method": {"name": "DD-RSH-CAM supercell at one k-point, with the atoms held where r²SCAN+rVV10 left them after a search in PBEsol, and corrected for its size", "program": "VASP 6.6.1, with our DFT code for the band gap and the permittivities, and pydefect 0.10.1 for the correction", "known_error": "Seven anion vacancies' levels were 0.2 eV from measured ones on average."}, "notes": ["Charges from +2 to 0 were calculated, in a supercell of 48 atoms whose images lie 11.3 Å apart. There, at one mean-value k-point, away from Γ, VASP relaxed seven defect structures with PBEsol, and then, with r²SCAN+rVV10, the best at each charge that the defect held. A relaxation stops, often at its first step in the second functional, once it is predicted to gain under 4 meV more in the first or 8 meV in the second, and that gain is counted. One that runs out of steps may have up to 50 meV left. The size correction (after Kumagai and Oba) uses a static permittivity of 7.5 to 14.9 by axis. Of two sites it is on the one that is lowest at a charge of +2, by 0.40 eV in PBEsol. Its other charges were started only there, and on another site its levels may differ.", "VASP then ran DD-RSH-CAM on three of the defect's structures and on the perfect cell, with the atoms held. Those are the states that were stable in r²SCAN or might become so, and the hybrid hasn't tested any other charge. The valence-band top is the perfect cell's highest level, moved by r²SCAN's step from its k-point to the true top, and the gap of 4.0 eV is DD-RSH-CAM's by our DFT code. DD-RSH-CAM's share of exact exchange falls from 100% at short range to 25% at long range, which is the inverse of the crystal's electronic permittivity, and is half way between at 0.4 Å. Where a band edge is made of d levels whose shell isn't full, DD-RSH-CAM's gap can be far too wide: by 1 to 3 eV in the monoxides from MnO to NiO (Liu et al., 2020, J. Phys.: Condens. Matter 32, 015502). In our tests it is 0.7 eV too wide in TiO₂, whose shell is empty, and in LiCoO₂, whose cobalt has no moment, it is 6.5 eV where HSE06 gives 4.2.", "Each charge's spin was chosen at a k-point that splits degenerate levels, and in PBEsol unless another came close there, so a higher one may be the true one.", "The remaining notes are on the crystal's structure and ground state.", "The gap in r²SCAN+rVV10 is typically 20 to 30% too narrow, by our tests."], "caution": "Some of these results are doubtful; see the notes after them.", "structure": {"cell": {"a": 7.427, "b": 14.812, "c": 6.937, "beta": 102.75}, "sites": [["Cs", "4e", 0, 0.2561, 0.25], ["K", "4e", 0, 0.5879, 0.25], ["Zr", "4e", 0, 0.9522, 0.25], ["S", "4e", 0, 0.792, 0.25], ["S", "8f", 0.2179, 0.0408, 0.5029]], "relaxed_in": "r²SCAN+rVV10", "starting_structure": "a calculated one from the Alexandria database"}, "values": {"host_band_gap_eV": 4.01, "stable_charges": [2, 1, 0], "further_charges_may_be_stable": true, "transition_levels": [{"charges": "+2/+1", "above_valence_band_eV": 2.38, "below_conduction_band_eV": 1.63}, {"charges": "+1/0", "above_valence_band_eV": 3.16, "below_conduction_band_eV": 0.86}]}, "ground_state": {"method": "r²SCAN+rVV10", "program": "our DFT code", "energy_above_hull_meV_per_atom": 22, "magnetic_order": "none"}, "notes_on_the_results": {"notes": ["As the Fermi level rises through the gap, the defect's charge goes from +2 to +1, then 0. (+2/+1) lies 2.38 eV above the valence-band top and 1.63 eV below the conduction-band bottom. (+1/0) lies 3.16 eV above the valence-band top and 0.86 eV below the conduction-band bottom. No negative state was found to be stable in the gap.", "Counting from the valence-band top, the study from r²SCAN+rVV10's energies, in HSE06's gap of 3.0 eV, has (+2/+1) at 1.67 eV; (+1/0) at 2.35 eV. That puts (+2/+1) 1.32 eV and (+1/0) 0.65 eV below HSE06's conduction-band bottom.", "At a charge of +2, its nearest Zr (at first 2.37 Å away) moves about 0.35 Å outwards. At a charge of +1, with one unpaired electron and 83% of the atoms' spin on one Zr, its nearest Zr (at first 2.37 Å away) moves about 0.2 Å outwards. At a charge of 0, with two unpaired electrons and 52% of the atoms' spin on one Zr, its nearest Zr (at first 2.37 Å away) moves about 0.2 Å outwards.", "No run was made at a negative charge, since the search stops where PBEsol shows no level of the defect's own for more electrons, so such a state isn't ruled out."]}, "run_times": {"this_property": ["Our DFT code, r²SCAN DFPT permittivity and Born charges with their ground state (12 atoms, 45 k-points, further k-points of its own for the field's response): 10 s on 16 vCPUs (AMD EPYC).", "Our DFT code, RPA@r²SCAN dielectric matrix at one q-point with its ground state (12 atoms, 3 k-points, 1,552 empty bands, 150 eV screening cutoff): 30 s on 16 vCPUs (AMD EPYC).", "Our DFT code, DD-RSH-CAM single point (12 atoms, 24 k-points): 47 s on 16 vCPUs (AMD EPYC).", "Our DFT code, DD-RSH-CAM's screened stand-in single point with band energies (12 atoms, 24 k-points, bands at 2 k-points): 70 s on 16 vCPUs (AMD EPYC).", "Our DFT code, r²SCAN single point, 2 runs (12 atoms): 10 s (24 k-points) and 27 s (120 k-points) on 4 vCPUs (Intel Xeon).", "Our DFT code, r²SCAN single point with band energies (12 atoms, 24 k-points, bands at 82 k-points): 7 s on 16 vCPUs (AMD EPYC).", "Our DFT code, r²SCAN single point with band energies, 2 runs (12 atoms): 17 s (60 k-points, bands at 4 k-points) and 24 s (24 k-points, bands at 40 k-points) on 4 vCPUs (Intel Xeon).", "Our DFT code, HSE06 single point with band energies (12 atoms, 24 k-points, bands at 2 k-points): 57 s on 16 vCPUs (AMD EPYC).", "Our DFT code, r²SCAN DFPT Γ-point phonons, permittivity and Born charges with their ground state (12 atoms, 45 k-points, further k-points of its own for the field's response): 44 s on 16 vCPUs (AMD EPYC).", "pydefect, finite-size charge corrections, 9 runs: 1 to 3 s each on 4 vCPUs (AMD EPYC), summing to 19 s.", "Its runs, timed or not, include those on the perfect crystal, and the semilocal search for the defect's structures."]}}